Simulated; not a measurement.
{"formula": "CrCu7", "space_group": "Fm-3m", "property": "plasma frequency and Fermi velocity", "method": {"name": "r²SCAN", "program": "The DFT code and BoltzTraP2 26.3.1", "known_error": "In our tests on 28 metals, its plasma frequencies missed the measured ones by 13% in the median and were mostly too high, most of all in the magnets Fe and FeSn, at 1.7 and 2.6 times the measured."}, "notes": ["BoltzTraP2 interpolated the bands from 195 irreducible k-points. The sums over the Fermi surface are at 300 K, without spin–orbit coupling. The plasma frequency is Drude's, unscreened. All electrons are taken to have one mean free path λ, which isn't calculated. Correlations that make electrons heavier are left out.", "These are the figures of the magnetic order that is given, and can change much with that order.", "The remaining notes are on the crystal's structure and ground state.", "r²SCAN puts the magnetic metals Cr, Fe and Co too low in energy beside many of their compounds, so one that has been made can seem unstable, most of all where that element is among its competing phases.", "r²SCAN can give a metal moments that are too large, or that the real one lacks, and can choose the wrong order."], "structure": {"cell": {"a": 7.26}, "sites": [["Cr", "4a", 0, 0, 0], ["Cu", "4b", 0.5, 0.5, 0.5], ["Cu", "24d", 0, 0.25, 0.25]], "relaxed_in": "r²SCAN", "starting_structure": "a calculated one from the Alexandria database"}, "values": {"plasma_frequency_eV": 5.6, "rms_fermi_velocity_1e5_m_per_s": 6.62, "resistivity_times_mean_free_path_1e-16_ohm_m2": 10.9, "spin_polarisation_of_current_percent": -13}, "ground_state": {"method": "r²SCAN", "program": "dft", "energy_above_hull_meV_per_atom": 88, "magnetic_order": "ferromagnetic"}, "notes_on_the_results": {"notes": ["The mean plasma frequency is 3.68 eV for the majority spin and 4.21 eV for the minority spin, which add in squares. In these sums the two spins have 0.12 and 0.21 states per eV and atom, with root-mean-square velocities of 7.28 and 6.22 × 10⁵ m/s. With one relaxation time, the current's spin polarisation is 13%, in favour of the minority spin."]}, "run_times": {"this_property": ["r²SCAN single point with band energies, 2 runs (8 atoms, 1,024 k-points, spin-polarised): 27 s (bands at 35 k-points) and 31 s (bands at 84 k-points) on 4 vCPUs (Intel Xeon).", "r²SCAN single point with band energies, 3 runs (8 atoms, 1,024 k-points, spin-polarised): from 13 s (bands at 320 k-points) to 16 s (bands at 195 k-points) on 16 vCPUs, summing to 43 s.", "BoltzTraP2, band interpolation and Boltzmann transport, 3 runs (8 atoms, 8 bands): from 16 s (35 irreducible k-points) to 19 s (195 irreducible k-points) on 4 vCPUs (AMD EPYC), summing to 53 s.", "Together these used 19 vCPU-minutes."]}}